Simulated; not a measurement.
{"property": "migration barrier, by several methods", "host": "In2O3", "host_structure": "bixbyite", "defect": "interstitial P", "charge": 5, "unpaired_electrons": 0, "definition": "The highest point of the lowest path that was found on which the guest can travel without end in at least one direction, counted from the defect's lowest form (a form is a relaxed local minimum), at a fixed charge and spin. As for diffusion in equilibrium, the path needn't pass through that form, though a guest that starts there has to get out of it first. The guest may take a host atom's site while that atom stays beside it (within 3.3 Å for the lowest form, unless the path has a lower one, and about 4.7 Å on the way, or 0.3 Å more in the larger cell). It leaves out the energy to form the defect, and any trapping at others. That path is r²SCAN's, for travel in all three dimensions. A rough first look in r²SCAN tried the charges +5, +3, +1 and −1, and set aside −1, for which it had no lowest form that held its carriers. This one was taken as the lowest of the rest over part of the gap. It needn't be the stable one at a given Fermi level.", "in_every_method": "The structures are r²SCAN's, in fixed supercells on the host's r²SCAN lattice, and the other methods' values are at those. A method shares the doubts of those that it builds on. There is no zero-point, thermal or spin–orbit term, and the two functionals have no added dispersion term. The values are for supercells with no spin polarisation, and a state with opposite moments on two parts of the defect can be lower. A charged cell has a uniform background, and no correction, which would nearly cancel in a barrier.", "check_against_measurements": "The only measured barriers of interstitials in oxides were of H, Li and He in TiO₂, SnO₂ and In₂O₃. The methods agreed far better with each other than with those. The search can miss a lower form or path, which no later method would mend, and a measured barrier can include trapping or be along a harder direction.", "methods": [{"method": "r²SCAN", "program": "dft", "how": "Plane-wave PAW DFT, on the host's r²SCAN lattice, with the supercell fixed and all atoms free. Forms were relaxed from many starts and joined by climbing-image elastic bands, in r²SCAN at 420 eV, in 80 sites with one mean-value k-point. The search then went on from its low forms and hops in 320 sites with one mean-value k-point. In all it took 141 relaxations and 114 bands in r²SCAN. r²SCAN's barrier is from single points on the deciding structures, at 520 eV with 2×2×2 k-points. Those runs were made earlier, and aren't among the times below.", "known_error": "It missed 5 measured barriers in oxides by 0.42 eV on average (at worst 1.16 too low).", "doubts": ["Some of these results are doubtful; see the notes after them."], "barrier_eV": 1.99, "notes_on_the_results": {"doubts": ["r²SCAN's barrier changed by -0.57 eV from the smaller supercell to the larger, so it may not be converged in the cell's size."]}}, {"method": "HSE06", "program": "dft", "how": "r²SCAN's value, plus the change from r²SCAN to HSE06 in self-consistent single points, in 80 sites at 520 eV with one mean-value k-point.", "known_error": "It missed 5 measured barriers in oxides by 0.44 eV on average (at worst 1.17 too low).", "doubts": ["Some of these results are doubtful; see the notes after them."], "barrier_eV": 1.9, "notes_on_the_results": {"doubts": ["r²SCAN's value in the smaller cell, where this and the later corrections are taken, differs from the larger cell's by 0.26 eV."]}}, {"method": "RPA+ on r²SCAN's orbitals", "program": "dft", "how": "r²SCAN's value, plus the change from r²SCAN to exact exchange with random-phase correlation and a local short-range correction, evaluated once on r²SCAN's orbitals. That is for the whole cell of 80 sites at 500 eV, without the cores' correlation, at the one k-point (½, ½, 0).", "known_error": "It missed 5 measured barriers in oxides by 0.47 eV on average (at worst 1.16 too low). Another k-point moved its change by up to 0.24 eV in a test with a small gap, and by 0.03 or less in four others.", "barrier_eV": 1.97, "each_run_with_its_scf": ["19.6 minutes on 32 vCPUs, with 20 GiB", "22.1 minutes on 32 vCPUs, with 20 GiB"]}, {"method": "RPA+ on HSE06's orbitals", "program": "dft", "how": "HSE06's value, plus the change from HSE06 to exact exchange with random-phase correlation and a local short-range correction, evaluated once on HSE06's orbitals. That is for the whole cell of 80 sites at 500 eV, without the cores' correlation, at the one k-point (½, ½, 0).", "known_error": "It missed 5 measured barriers in oxides by 0.47 eV on average (at worst 1.16 too low). Other k-points moved its change by up to 0.05 eV in five hops in Si and Ge.", "barrier_eV": 1.96, "each_run_with_its_scf": ["25.9 minutes on 32 vCPUs, with 29 GiB", "30.9 minutes on 32 vCPUs, with 29 GiB"]}, {"method": "CCSD(T) embedded in RPA+", "program": "dft", "how": "The value in RPA+ on HSE06's orbitals, plus the change when coupled cluster with singles, doubles and perturbative triples replaces it for a region around the defect, in the same cell and at the same k-point. It keeps about 8 to 11 virtual natural orbitals for each occupied one, with an MP2 correction for more. The rest of the crystal stays in RPA+.", "known_error": "It missed 5 measured barriers in oxides by 0.46 eV on average (at worst 1.13 too low). A larger region or more virtual orbitals moved it by up to 0.03 eV in five simple closed-shell hops.", "why_null": "It wasn't run, since a region of whole shells, with all the nearest neighbours of the atoms that change, would have over about 48 occupied orbitals, the limit that was set for these machines' memory.", "barrier_eV": null}], "structures": {"about": "r²SCAN's places in the smaller cell, in Å, of the atoms near the change, at the minimum and then at the saddle, where like atoms are paired by nearness. The saddle needn't lie beside the minimum, so the arrows needn't show a single hop, and an atom's periodic image may be nearer to the guest than the place that is shown.", "unit_cell_ang": [[10.157, 0.0, 0.0], [0.0, 10.157, 0.0], [0.0, 0.0, 10.157]], "supercell_ang": [[0.0, 10.157, 0.0], [10.157, 0.0, 0.0], [0.0, 0.0, -10.157]], "atoms": ["P 0.00 0.00 0.00 → 1.65 -0.63 -0.35", "O 3.03 -2.18 -2.12 → 2.53 -1.59 -1.43", "In -1.57 -1.49 -1.83 → -1.08 -0.92 -1.27", "O 0.54 0.51 -1.35 → 0.85 0.25 -1.36", "O -1.53 0.22 0.02 → -1.84 0.50 0.19", "O 0.45 -1.48 0.16 → 0.90 -1.83 0.28", "O 3.07 0.15 0.22 → 2.92 -0.02 0.30", "O 0.49 0.69 1.30 → 0.70 0.41 1.21", "O -2.21 -2.36 -0.08 → -2.07 -2.29 -0.09", "O -2.18 0.28 -2.66 → -2.13 0.27 -2.60", "O 0.25 -2.12 -2.60 → 0.21 -2.10 -2.56", "In 1.53 -3.37 -1.24 → 1.43 -3.49 -1.17", "In 4.41 -0.76 -1.17 → 4.51 -0.65 -1.21", "In 1.83 -0.81 -3.34 → 1.77 -0.75 -3.38", "In 4.36 -2.99 -3.69 → 4.52 -3.07 -3.81", "O 3.25 0.59 -2.55 → 3.25 0.69 -2.55", "In 2.07 -0.85 1.77 → 1.88 -0.79 2.32", "O -4.21 -1.73 -2.43 → -4.45 -1.76 -2.50", "O 2.89 -1.74 -4.87 → 2.98 -1.80 -4.68", "O -2.06 -4.31 -2.13 → -2.09 -4.40 -2.11", "O -1.74 -2.12 -4.65 → -1.77 -2.17 -4.69", "In 2.23 1.85 -1.06 → 2.18 2.08 -1.24", "In -0.69 2.47 1.38 → -0.68 2.02 1.24", "O 3.02 -4.42 -0.18 → 3.03 -4.42 -0.20", "In -3.77 -3.46 -1.08 → -3.64 -3.35 -1.09", "In -3.40 -0.73 -4.16 → -3.31 -0.78 -4.04", "In -0.69 -3.76 -3.77 → -0.75 -3.71 -3.69", "O 0.64 3.09 -0.22 → 0.61 3.01 -0.29", "O 5.23 -2.17 0.28 → 5.31 -2.08 0.27", "In -3.40 -0.92 1.13 → -3.32 -0.78 1.13", "O 5.28 -4.53 -2.57 → 5.33 -4.50 -2.54"]}, "run_times": ["r²SCAN single point, in the DFT code, 2 runs (81 atoms): 12 s each on 16 vCPUs (AMD EPYC).", "HSE06 single point, in the DFT code, 2 runs (81 atoms): 55 to 58 s each on 16 vCPUs (AMD EPYC).", "RPA+ single point on r²SCAN's orbitals, in the DFT code, 2 runs (81 atoms): 1,175 to 1,328 s each on 32 vCPUs (AMD EPYC).", "RPA+ single point on HSE06's orbitals, in the DFT code, 2 runs (81 atoms): 1,554 to 1,858 s each on 32 vCPUs (AMD EPYC)."]}